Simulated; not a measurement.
{"formula": "VF4", "space_group": "Cmmm", "property": "magnetic ordering temperature, exchange couplings and magnons", "method": {"name": "r²SCAN+U+rVV10 (U = 1 eV on V) fit to collinear orders' energies, with a classical Monte Carlo", "program": "The DFT code and UppASD 6.0.2", "known_error": "On oxides and fluorides with a U it was mostly too low, and came within a quarter of the measured ordering temperature for 7 of 9 in our first test but only 1 of 11 in a second, where it gave 0.1 to 2 times the measured one, and it was far too high for a ferromagnetic iodide."}, "notes": ["These values belong to the calculated collinear order, which may well not be the real one, and another order would have others.", "The couplings are from the energies of collinear orders, with the relaxed crystal held. 20 runs were made, in cells of up to 20 atoms. The k-meshes have 42 to 80 points.", "The Curie–Weiss temperature is much rougher than an ordering temperature, and can have the wrong sign where couplings compete.", "A coupling's neighbours are the number of such pairs that an atom of its first site has, on average.", "With the same couplings, quantum spins S would have mean-field and Curie–Weiss temperatures (S + 1)/S times as large as these classical ones.", "With a U the couplings and magnons may still be too strong. Classical spins order too low, which can hide that in the temperature.", "The remaining notes are on the crystal's structure and ground state.", "In our tests on five chlorides and bromides, the gap in r²SCAN with a U was up to 1.5 eV too narrow. We have tested no fluoride, whose gap may be several eV too narrow.", "r²SCAN+U+rVV10 can choose the wrong magnetic order, or give one to a crystal that really has none.", "A U can give moments to a compound with one d electron that really has none, as it does the metal SrVO₃, and VO₂, whose ions really pair."], "caution": "Some of these results are doubtful; see the notes after them.", "structure": {"cell": {"a": 5.751, "b": 7.081, "c": 3.019}, "sites": [["V", "2a", 0, 0, 0], ["F", "4h", 0.2111, 0, 0.5], ["F", "4i", 0, 0.2449, 0]], "relaxed_in": "r²SCAN+U+rVV10 (U = 1 eV on V)", "starting_structure": "a calculated one from the Materials Project"}, "values": {"curie_temperature_K": null, "mean_field_temperature_K": 39, "curie_weiss_temperature_K": 39, "model_keeps_the_order": true, "magnon_bandwidth_meV": 43, "mean_spins_with_what_they_induce_μB": {"V": 1.0}, "chief_couplings": [{"pair": "V–V", "distance_Å": 3.02, "neighbours": 2, "J_meV": 5.32}, {"pair": "V–V", "distance_Å": 4.56, "neighbours": 4, "J_meV": 0.0}, {"pair": "V–V", "distance_Å": 5.47, "neighbours": 8, "J_meV": 0.0}, {"pair": "V–V", "distance_Å": 5.75, "neighbours": 2, "J_meV": 0.0}, {"pair": "V–V", "distance_Å": 6.04, "neighbours": 2, "J_meV": -0.23}]}, "ground_state": {"method": "r²SCAN+U+rVV10", "program": "dft", "energy_above_hull_meV_per_atom": 52, "magnetic_order": "ferromagnetic", "kind_of_order_is_decided_in_this_method": false}, "notes_on_the_results": {"notes": ["They are fitted to E = −Σ J e·e over pairs of unit vectors, so a positive J favours parallel spins. There are 7 couplings, out to 7.1 Å, which take in those of longer bonds. Of the couplings, 2 are too small to tell from none, and taken as none. The fit misses the energies by 0.00 meV per spin, where those energies span 11 meV per spin.", "All of one atom's couplings add up to: V +10.2 meV.", "This order isn't quite stable in the model, but cooling it in UppASD finds nothing that is lower by a thousandth of its energy.", "In a classical Monte Carlo (UppASD) it orders at 2.5 K, against 39 K in mean field. Its couplings of over a twentieth of the strongest join the spins only into chains. The Monte Carlo's figure then rests on what little holds the order together, and on the shape of the sample that was simulated, so it isn't given as a value. Whether and where the real crystal orders would also depend on quantum fluctuations and on the anisotropy, which is left out.", "The magnons are from linear spin-wave theory without anisotropy, and some spins twist almost freely, at least in one direction, so no stiffness is given for the long waves.", "The remaining notes are on the crystal's structure and ground state.", "The crystal lies 52 meV per atom above another structure of this formula, a measured one (COD 1539645) in space group P2_1/c.", "The magnetic order is undecided, since the lowest states are too close to rank with confidence."]}, "run_times": {"this_property": ["r²SCAN+U+rVV10 single point, 16 runs (spin-polarised): from 8 s (10 atoms, 72 k-points) to 29 s (20 atoms, 48 k-points) on 4 vCPUs (Intel Xeon), summing to 4.2 min.", "r²SCAN+U+rVV10 single point, 4 runs (20 atoms, spin-polarised): from 8 s to 11 s (both of those: 42 k-points) on 16 vCPUs (Intel Xeon), summing to 37 s.", "UppASD, classical Heisenberg Monte Carlo temperature scan with the model's ground state and spin waves (1 spin and 9 couplings per cell, supercells of some thousands of spins): 25 s on 16 vCPUs (AMD EPYC).", "Together these used 33 vCPU-minutes."]}}